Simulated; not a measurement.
{"formula": "TlAgBiBr5", "space_group": "C2/c", "property": "electric field gradients and quadrupole couplings", "method": {"name": "r²SCAN+rVV10", "program": "dft", "known_error": "In our tests on 74 crystals, 83 quadrupole couplings of various elements lay typically 10% from the measured ones, and within 25% four times in five, though small ones can be far off."}, "notes": ["The gradients are for atoms at rest. Vzz is the tensor's principal value of largest size. A coupling is the size of eQVzz/h, for the isotope's tabulated quadrupole moment Q (Stone, IAEA, INDC(NDS)-0833, 2021, and for Bi arXiv:2503.19488). A site's number counts its element's sites in the structure's order. The gradients are calculated with harder PAW data than usual, which can change the gradients at elements other than Bi by about a tenth.", "Spin–orbit coupling is left out, which can move the gradients at and beside Tl and Bi. In our tests it moved some heavy elements' by next to nothing, and Bi's in Bi₂Se₃ by over half.", "The remaining notes are on the crystal's structure and ground state.", "r²SCAN+rVV10 puts Cu's and Ag's filled d levels too high, so such a compound's gap is typically 1 to 2 eV too narrow, and can close.", "With spin–orbit coupling a gap in r²SCAN+rVV10 is usually too narrow, so it needn't be nearer the real one than the gap without."], "caution": "Some of these results are doubtful; see the notes after them.", "structure": {"cell": {"a": 8.87, "b": 12.296, "c": 10.136, "beta": 106.61}, "sites": [["Tl", "4e", 0, 0.3845, 0.25], ["Ag", "4e", 0, 0.6591, 0.25], ["Bi", "4a", 0, 0, 0], ["Br", "4e", 0, 0.1095, 0.25], ["Br", "8f", 0.1406, 0.1971, 0.6219], ["Br", "8f", 0.1883, 0.4217, 0.9837]], "relaxed_in": "r²SCAN+rVV10", "starting_structure": "a calculated one from the Alexandria database"}, "values": {"sites": {"Tl": {"Vzz_1e21_V_per_m2": 9.97, "asymmetry": 0.92}, "Ag": {"Vzz_1e21_V_per_m2": -5.02, "asymmetry": 0.42}, "Bi": {"Vzz_1e21_V_per_m2": 14.3, "asymmetry": 0.93, "Vzz_axis": "towards a neighbouring Br", "isotope": "209Bi", "quadrupole_coupling_size_MHz": 146, "highest_NQR_line_MHz": 22.5}, "Br1": {"Vzz_1e21_V_per_m2": -23.3, "asymmetry": 0.93, "isotope": "79Br", "quadrupole_coupling_size_MHz": 174, "highest_NQR_line_MHz": 98.8}, "Br2": {"Vzz_1e21_V_per_m2": 22.5, "asymmetry": 0.52, "isotope": "79Br", "quadrupole_coupling_size_MHz": 168, "highest_NQR_line_MHz": 87.5}, "Br3": {"Vzz_1e21_V_per_m2": 20.5, "asymmetry": 0.98, "isotope": "79Br", "quadrupole_coupling_size_MHz": 153, "highest_NQR_line_MHz": 87.9}}}, "ground_state": {"method": "r²SCAN+rVV10", "program": "dft", "energy_above_hull_meV_per_atom": 52, "magnetic_order": "none"}, "notes_on_the_results": {"notes": ["By Löwdin's projections, Bi's p orbital along the axis of Vzz holds 0.64 electrons, and the two across it 0.68 each on average. These counts move charge from anions to cations, so they compare only between sites with like neighbours, and to about 0.03 electron. In our tests an imbalance of under 0.2 electron followed the gradient poorly.", "Where the asymmetry is near 1, Vzz's sign and axis say little.", "The remaining notes are on the crystal's structure and ground state.", "The crystal's relaxation moved far from the starting structure."]}, "run_times": {"this_property": ["r²SCAN+rVV10 single point with electric field gradients (16 atoms, 84 k-points, 800 eV cutoff): 70 s on 16 vCPUs (Intel Xeon).", "r²SCAN+rVV10 single point (16 atoms, 84 k-points): 25 s on 16 vCPUs (Intel Xeon).", "Together these used 25 vCPU-minutes."]}}